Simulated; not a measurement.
{"material": "amorphous Y₀.₆Al₀.₄O₁.₅ on monolayer MoS₂", "family": "amorphous insulators on monolayer channels", "design": {"channel": "MoS2", "host": "Y", "guest": "Al", "share": 0.4, "nitrogen": 0}, "what": "one cell of amorphous Y₀.₆Al₀.₄O₁.₅", "formula": "Al17Y25O63", "method": "Quenched from the melt with the learned potential PET-MAD, which also gave the vibrations, and relaxed with its cell in r²SCAN (our DFT code). The gap with vibrations is from one snapshot, so its difference from the gap at rest is noisy. A gap is at Γ. It passes over one filled level for every 20 anions, and up to as many empty ones that are spread over fewer than ten atoms. The optical permittivity is from r²SCAN in VASP.", "check_against_measurements": {"summary": "This method failed its check, against 20 barriers for holes by photoemission on MoS₂ and WS₂ of one or more layers. A change of insulator was 1.31 eV off (root mean square), where 0.5 was allowed and predicting no change gives 1.28. The values were 1.0 eV off, and the worst, one each of TiO₂ and ZnO, 2.5 eV. Three changes of channel on silica were 0.95 eV off, against 0.57. Six conduction edges by internal photoemission were from 0.4 eV too low to 1.4 eV too high. These figures are from before hydrogen was tethered to the anions in the melt. The channel's gap, which the barrier for electrons subtracts, is unchecked, as are the density, the permittivity and the bonds.", "properties": {}}, "caveats": ["By our own rule, a cell is partly crystallised if its cations' strongest Bragg peak is over half a perfect crystal's. Glassy ones have 0.15 to 0.4 of it, and some lie between.", "The hybrid's gaps of these glasses can miss those of real films by about 2 eV either way. Silica's is 9.9 eV against a measured 8.9 (Afanas'ev and Stesmans, 2000)."], "quench_ps": 13.8, "partly_crystallised": false, "density_g_cm3": 4.258, "optical_permittivity_zz": 3.352, "gap_ev": {"r2scan": 4.242, "hse06": 5.248, "dielectric_dependent_pbe0": 6.423, "dielectric_dependent_pbe0_with_vibrations": 6.184}, "cations": {"Al": {"anions_around": 4.235, "median_bond_angstrom": 1.781}, "Y": {"anions_around": 6.44, "median_bond_angstrom": 2.296}}, "largest_force_left_ev_angstrom": 0.01, "structure_from_learned_potential": {"lattice_angstrom": [[11.286, 0.0, 0.0], [0.0, 11.286, 0.0], [0.0, 0.0, 11.286]], "sites_fractional": [["O", 0.2587, 0.2903, 0.5699], ["O", 0.8806, 0.7283, 0.1635], ["O", 0.0398, 0.9855, 0.6872], ["O", 0.1004, 0.7476, 0.2502], ["O", 0.352, 0.1968, 0.3727], ["O", 0.1103, 0.6138, 0.7854], ["Y", 0.6454, 0.7424, 0.7378], ["Y", 0.2174, 0.8498, 0.1244], ["Y", 0.7569, 0.1753, 0.5398], ["O", 0.4868, 0.371, 0.2407], ["Y", 0.0299, 0.3368, 0.9231], ["O", 0.5383, 0.594, 0.6695], ["O", 0.4072, 0.6923, 0.8703], ["Y", 0.0421, 0.7888, 0.8468], ["Y", 0.3629, 0.6713, 0.6514], ["O", 0.8238, 0.0967, 0.7367], ["Al", 0.5492, 0.4406, 0.6446], ["Y", 0.2587, 0.5706, 0.9177], ["O", 0.8432, 0.1291, 0.0997], ["O", 0.0435, 0.7664, 0.5105], ["Al", 0.5687, 0.475, 0.1397], ["Al", 0.5498, 0.7934, 0.1902], ["Y", 0.3625, 0.8797, 0.861], ["O", 0.2815, 0.9436, 0.2819], ["O", 0.1681, 0.0872, 0.4928], ["O", 0.5165, 0.8377, 0.3343], ["Al", 0.3774, 0.8815, 0.3886], ["O", 0.4351, 0.7962, 0.0797], ["O", 0.6881, 0.7844, 0.5574], ["O", 0.6073, 0.1938, 0.389], ["Al", 0.3898, 0.1688, 0.0594], ["O", 0.5087, 0.3535, 0.7651], ["O", 0.4236, 0.5358, 0.0648], ["O", 0.5101, 0.138, 0.1551], ["Y", 0.0808, 0.1759, 0.6597], ["O", 0.2786, 0.2207, 0.1511], ["Al", 0.6829, 0.0746, 0.7975], ["O", 0.4807, 0.8681, 0.706], ["O", 0.7835, 0.5903, 0.7271], ["Al", 0.3153, 0.1433, 0.5166], ["O", 0.3019, 0.4847, 0.7532], ["O", 0.6706, 0.8872, 0.1548], ["O", 0.0177, 0.5152, 0.5653], ["Y", 0.7836, 0.5191, 0.9169], ["Y", 0.6422, 0.3928, 0.4032], ["Al", 0.958, 0.0192, 0.1056], ["Al", 0.4709, 0.0079, 0.6377], ["O", 0.159, 0.701, 0.0166], ["O", 0.2999, 0.7688, 0.4678], ["O", 0.179, 0.9092, 0.9271], ["Y", 0.1383, 0.634, 0.412], ["O", 0.0364, 0.2584, 0.2628], ["Al", 0.8848, 0.9685, 0.6702], ["Y", 0.664, 0.0604, 0.0616], ["O", 0.672, 0.9492, 0.8957], ["O", 0.8282, 0.9965, 0.5228], ["O", 0.108, 0.363, 0.7458], ["O", 0.6322, 0.1795, 0.9044], ["O", 0.1125, 0.0551, 0.096], ["O", 0.8648, 0.8246, 0.7295], ["O", 0.9113, 0.4334, 0.0565], ["O", 0.9804, 0.5317, 0.2969], ["Y", 0.3188, 0.2934, 0.7732], ["Al", 0.1837, 0.0603, 0.9574], ["O", 0.6416, 0.678, 0.9364], ["O", 0.2318, 0.4467, 0.3516], ["O", 0.4653, 0.4232, 0.5093], ["O", 0.6249, 0.419, 0.9991], ["Y", 0.8541, 0.4283, 0.6508], ["O", 0.342, 0.048, 0.9782], ["Al", 0.311, 0.4153, 0.4863], ["Y", 0.7868, 0.8035, 0.0058], ["O", 0.6788, 0.357, 0.5986], ["Y", 0.0021, 0.3711, 0.4131], ["O", 0.9684, 0.9638, 0.2507], ["O", 0.6063, 0.0771, 0.6588], ["O", 0.9403, 0.2614, 0.5729], ["Y", 0.8558, 0.302, 0.19], ["Y", 0.1725, 0.1189, 0.2818], ["O", 0.8679, 0.3712, 0.8295], ["O", 0.9359, 0.9199, 0.9891], ["Al", 0.142, 0.5039, 0.6788], ["O", 0.9118, 0.6636, 0.9458], ["Y", 0.1664, 0.8972, 0.5653], ["O", 0.7054, 0.4401, 0.2204], ["O", 0.1464, 0.177, 0.8652], ["O", 0.8437, 0.7757, 0.3778], ["O", 0.4096, 0.2855, 0.9599], ["O", 0.2443, 0.5444, 0.5557], ["Y", 0.0198, 0.5963, 0.1032], ["Al", 0.4856, 0.2134, 0.2936], ["Y", 0.7908, 0.6037, 0.2856], ["Al", 0.9567, 0.8137, 0.2738], ["O", 0.2424, 0.8153, 0.7201], ["Al", 0.4958, 0.6657, 0.0005], ["Y", 0.867, 0.6953, 0.565], ["O", 0.5983, 0.6413, 0.1748], ["O", 0.7737, 0.5406, 0.4638], ["O", 0.8208, 0.3017, 0.3809], ["Y", 0.2958, 0.4064, 0.1727], ["Al", 0.5553, 0.315, 0.9072], ["O", 0.4042, 0.9954, 0.4958], ["Y", 0.7011, 0.8962, 0.4169], ["O", 0.1604, 0.4467, 0.0335], ["O", 0.3531, 0.1097, 0.6774]]}, "structure_after_r2scan": {"lattice_angstrom": [[11.126, 0.418, -0.145], [0.418, 11.31, 0.26], [-0.145, 0.26, 11.459]], "sites_fractional": [["O", 0.2754, 0.2739, 0.5675], ["O", 0.8971, 0.7458, 0.1628], ["O", 0.0216, 0.0362, 0.6759], ["O", 0.1119, 0.7062, 0.2515], ["O", 0.342, 0.1863, 0.3545], ["O", 0.1652, 0.6091, 0.7864], ["Y", 0.6371, 0.7416, 0.7309], ["Y", 0.2154, 0.8223, 0.1363], ["Y", 0.7774, 0.1913, 0.5193], ["O", 0.4797, 0.3433, 0.2493], ["Y", 0.0322, 0.3251, 0.9231], ["O", 0.53, 0.5858, 0.677], ["O", 0.4044, 0.6856, 0.8861], ["Y", 0.0649, 0.7677, 0.8461], ["Y", 0.349, 0.6798, 0.6838], ["O", 0.7744, 0.0761, 0.7052], ["Al", 0.5598, 0.4332, 0.6558], ["Y", 0.2932, 0.5319, 0.9465], ["O", 0.8509, 0.1535, 0.1701], ["O", 0.0388, 0.8029, 0.4433], ["Al", 0.5557, 0.4227, 0.1397], ["Al", 0.5374, 0.8299, 0.1846], ["Y", 0.3506, 0.8798, 0.8792], ["O", 0.2792, 0.9208, 0.2871], ["O", 0.1616, 0.0777, 0.4697], ["O", 0.5131, 0.8263, 0.3356], ["Al", 0.3773, 0.8704, 0.4035], ["O", 0.4201, 0.8104, 0.0764], ["O", 0.6951, 0.8297, 0.5717], ["O", 0.6189, 0.1418, 0.3939], ["Al", 0.4013, 0.1502, 0.0555], ["O", 0.5443, 0.3447, 0.7823], ["O", 0.4605, 0.5324, 0.0664], ["O", 0.5041, 0.119, 0.1702], ["Y", 0.1062, 0.1944, 0.6588], ["O", 0.2553, 0.1572, 0.1118], ["Al", 0.6588, 0.0464, 0.7985], ["O", 0.4542, 0.8451, 0.7077], ["O", 0.8048, 0.6092, 0.7125], ["Al", 0.3059, 0.1293, 0.4993], ["O", 0.3005, 0.4097, 0.8002], ["O", 0.6575, 0.9196, 0.1685], ["O", 0.0034, 0.5502, 0.5163], ["Y", 0.8004, 0.5356, 0.8981], ["Y", 0.6405, 0.4347, 0.4101], ["Al", 0.9474, 0.0495, 0.0974], ["Al", 0.4399, 0.9864, 0.6436], ["O", 0.17, 0.6878, 0.0112], ["O", 0.2982, 0.7731, 0.4988], ["O", 0.1772, 0.9356, 0.9743], ["Y", 0.1583, 0.6405, 0.4327], ["O", 0.0862, 0.2751, 0.2736], ["Al", 0.882, 0.9759, 0.6495], ["Y", 0.6909, 0.0896, 0.0966], ["O", 0.6662, 0.8971, 0.8516], ["O", 0.8425, 0.0089, 0.4981], ["O", 0.0672, 0.3856, 0.7273], ["O", 0.6378, 0.1425, 0.9161], ["O", 0.0401, 0.1429, 0.0225], ["O", 0.9488, 0.8282, 0.6792], ["O", 0.92, 0.4434, 0.0352], ["O", 0.928, 0.5073, 0.2568], ["Y", 0.3728, 0.2216, 0.788], ["Al", 0.1878, 0.0931, 0.9736], ["O", 0.647, 0.6601, 0.9223], ["O", 0.2309, 0.453, 0.3732], ["O", 0.4734, 0.4119, 0.5218], ["O", 0.6581, 0.3424, 0.0461], ["Y", 0.8771, 0.436, 0.6503], ["O", 0.3652, 0.065, 0.9367], ["Al", 0.3181, 0.4089, 0.5032], ["Y", 0.7652, 0.8105, 0.014], ["O", 0.6971, 0.3705, 0.5946], ["Y", 0.9995, 0.3894, 0.4013], ["O", 0.0293, 0.9502, 0.2073], ["O", 0.5242, 0.0851, 0.7143], ["O", 0.9517, 0.2761, 0.5553], ["Y", 0.8343, 0.3489, 0.1798], ["Y", 0.155, 0.0856, 0.2797], ["O", 0.8597, 0.3673, 0.8265], ["O", 0.8445, 0.9791, 0.0164], ["Al", 0.1824, 0.4777, 0.7135], ["O", 0.9145, 0.6822, 0.9405], ["Y", 0.13, 0.9093, 0.577], ["O", 0.6723, 0.4776, 0.2224], ["O", 0.1764, 0.1927, 0.8476], ["O", 0.8266, 0.804, 0.3588], ["O", 0.4357, 0.2805, 0.9791], ["O", 0.2573, 0.5283, 0.5869], ["Y", 0.023, 0.5941, 0.1035], ["Al", 0.493, 0.1902, 0.3047], ["Y", 0.7693, 0.6416, 0.2678], ["Al", 0.9745, 0.814, 0.2862], ["O", 0.2166, 0.832, 0.7426], ["Al", 0.5154, 0.6693, 0.0113], ["Y", 0.8665, 0.7153, 0.5404], ["O", 0.6211, 0.704, 0.1333], ["O", 0.742, 0.5814, 0.4461], ["O", 0.8077, 0.323, 0.3712], ["Y", 0.2521, 0.3438, 0.2165], ["Al", 0.5836, 0.2913, 0.9222], ["O", 0.4198, 0.9927, 0.4895], ["Y", 0.6827, 0.9335, 0.41], ["O", 0.1709, 0.4349, 0.0585], ["O", 0.2981, 0.0679, 0.6594]]}, "run_times": ["r²SCAN and HSE06 on the channel in our DFT code, 2 runs (3 to 12 atoms): 8 to 30 s each on 16 vCPUs (AMD EPYC, Intel Xeon).", "melt, quench and vibrations of the glass with PET-MAD, 6 runs (105 atoms): 1,989 to 2,184 s each on 4 vCPUs (AMD EPYC).", "r²SCAN relaxation of the glass in our DFT code, 6 runs (105 atoms): 94 to 702 s each on 16 vCPUs (AMD EPYC, Intel Xeon).", "levels of the glass in our DFT code, once with HSE06 and twice with dielectric-dependent PBE0, 6 runs (105 atoms): 182 to 399 s each on 16 vCPUs (AMD EPYC, Intel Xeon).", "melt and quench of the film with PET-MAD, 16 runs (132 atoms): 897 to 2,936 s each on 4 vCPUs (AMD EPYC, Intel Xeon).", "relaxation of the sheet on the film with PET-MAD and D3, 16 runs (168 atoms): 402 to 1,343 s each on 4 vCPUs (AMD EPYC).", "r²SCAN+rVV10 relaxation of the stack in our DFT code, 16 runs (168 atoms): 68 to 180 s each on 16 vCPUs (AMD EPYC, Intel Xeon)."]}